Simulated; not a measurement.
{"formula": "Cs2Tb6N2Te7", "space_group": "C2/m", "property": "relaxed structure and formation energy", "method": {"name": "r²SCAN+rVV10", "program": "our DFT code", "known_error": "On compounds with a large volume per atom in our tests, it missed measured formation enthalpies by 0.06 eV per atom and volumes by 1.7% on average. Its competing phases and elements may have used any of our builds. Put on one zero, their energies agreed within 0.13 meV per atom in nine of ten, but about one magnetic run in fifty ended in another state."}, "notes": ["A learned potential took the relaxation's first steps, and DFT finished it. No distortion of lower symmetry was looked for, except any that an order of spins or orbitals brings, so the crystal may be unstable against one.", "The values with spin–orbit coupling rest on a further run, with no atom moved. All the others leave it out. In our tests on six compounds, our DFT code and VASP differed by 0.01 eV per atom on average in the coupling's effect on the formation energy.", "The hull is built from a list of measured and predicted phases of these elements, in the same method. Most of those were relaxed by a learned potential and then loosely by DFT, which in a few left the potential's cell as it was.", "A label such as Tb1 counts that element's sites, in the structure's order.", "Tb is calculated as trivalent, with its 4f electrons held in the core, so their moment and levels are left out. Its PAW file is pslibrary's, regenerated with an added f projector that was set by agreement with VASP.", "Holding 4f in the core leaves false steps in formation energy from one lanthanide to the next. The energy above the hull mostly cancels these steps. A frozen 4f shell overstates the lanthanides' contraction. In our r²SCAN tests against measured cells, insulators' volumes were typically 2% too large with Pr or Nd and 1 to 2% too small with Dy to Tm, against 0.5% too large with Y, La or Lu.", "Without spin–orbit coupling, a narrow gap in r²SCAN+rVV10 of a compound of Sb, Te, Hg or Tl can be too wide as well as too narrow.", "With spin–orbit coupling a gap in r²SCAN+rVV10 is usually too narrow, so it needn't be nearer the real one than the gap without.", "Its values with spin–orbit coupling are our DFT code's without it, plus the changes that VASP finds in r²SCAN, since our DFT code can't add it with our PAW files that hold 4f electrons in the core."], "structure": {"cell": {"a": 23.922, "b": 4.199, "c": 11.375, "beta": 103.63}, "sites": [["Cs", "4i", 0.0658, 0, 0.6979], ["Tb", "4i", 0.1649, 0, 0.3902], ["Tb", "4i", 0.2155, 0, 0.1298], ["Tb", "4i", 0.4094, 0, 0.863], ["N", "4i", 0.1373, 0, 0.1945], ["Te", "2a", 0, 0, 0], ["Te", "4i", 0.2402, 0, 0.6621], ["Te", "4i", 0.3362, 0, 0.0585], ["Te", "4i", 0.4245, 0, 0.5944]], "relaxed_in": "r²SCAN+rVV10", "before_relaxation": {"source": "a calculated one from the Materials Project", "space_group": "C2/m", "cell": {"a": 24.264, "b": 4.215, "c": 11.517, "beta": 103.66}, "sites": [["Cs", "4i", 0.0636, 0, 0.6983], ["Tb", "4i", 0.1646, 0, 0.3904], ["Tb", "4i", 0.2159, 0, 0.1283], ["Tb", "4i", 0.4096, 0, 0.8603], ["N", "4i", 0.1367, 0, 0.1966], ["Te", "2a", 0, 0, 0], ["Te", "4i", 0.241, 0, 0.6609], ["Te", "4i", 0.337, 0, 0.0564], ["Te", "4i", 0.4244, 0, 0.5931]]}}, "values": {"formation_energy_eV_per_atom": -1.773, "energy_above_hull_meV_per_atom": 0, "band_gap_eV": 1.03, "gap_is_direct": false, "least_direct_gap_eV": 1.15, "density_g_per_cm3": 6.4, "volume_Å3_per_atom": 32.65, "magnetic_order_without_4f_moments": "none", "formation_energy_with_spin_orbit_eV_per_atom": -1.76, "band_gap_with_spin_orbit_eV": 0.89, "least_direct_gap_with_spin_orbit_eV": 1.01, "dimensions_of_bonding": 3, "is_polar": false, "nearest_neighbours_Å": {"Tb–N": 2.17, "Tb–Te": 3.03, "Cs–Te": 3.81}, "neighbours": {"Cs": "8 Te at 3.81 to 4.29 Å and 2 Cs at 4.20 Å", "Tb1 and Tb2": "1 N at 2.17 Å and 5 Te at 3.03 to 3.25 Å [TbNTe₅ octahedron, uneven bonds, angles 81 to 101°]", "Tb3": "2 N at 2.40 Å (122° apart) and 4 Te (1 at 3.14, 2 at 3.15 and 1 at 3.16 Å) [1 more Te at 4.15 Å]", "N": "4 Tb (2 at 2.17 and 2 at 2.40 Å)", "Te1": "4 Tb at 3.15 Å and 2 Cs at 4.10 Å", "Te2": "5 Tb (2 at 3.16, 1 at 3.19 and 2 at 3.25 Å) and 1 Cs at 4.29 Å", "Te3": "4 Tb (2 at 3.05, 1 at 3.14 and 1 at 3.18 Å) and 2 Cs at 3.81 Å", "Te4": "3 Tb (2 at 3.03 and 1 at 3.16 Å) and 4 Cs (2 at 3.92 and 2 at 3.98 Å)"}, "shortest_distances_of_other_pairs_Å": {"Tb–Tb": 3.45}, "lowest_mixture_of_other_formulas": [{"formula": "Tb4N2Te3", "space_group": "Pnna", "share_of_atoms": 0.529, "formation_energy_eV_per_atom": -1.849, "structure_is_from": "the Materials Project"}, {"formula": "CsTbTe2", "space_group": "P6_3/mmc", "share_of_atoms": 0.471, "formation_energy_eV_per_atom": -1.671, "structure_is_by_analogy": true}], "energy_above_that_mixture_meV_per_atom": -8}, "notes_on_the_results": {"notes": ["Through its 1 N and 5 Te, Tb1 shares a face with 1 Tb, edges with 6 Tb, and corners with 4 Tb (Tb–Te–Tb 116 to 138°). Through its 1 N and 5 Te, Tb2 shares a face with 1 Tb, edges with 6 Tb, and corners with 5 Tb (Tb–Te–Tb 116 to 151°). Through its 2 N and 4 Te, Tb3 shares edges with 7 Tb, and corners with 3 Tb (Tb–Te–Tb 151 to 180°). That count leaves out Cs.", "The formation energy is relative to bcc Cs, hcp Tb (taken without spin, though weak 5d moments would lower that metal by about 20 meV per atom in r²SCAN with 4f frozen), N₂ molecules and trigonal Te.", "No other structure of this formula was found to lie lower.", "The relaxed crystal is itself among the listed phases, one from the Materials Project, and the Materials Project or the COD lists a sample in its space group.", "No moments survive from a start with parallel spins.", "The band gap is indirect, from Γ to the zone-boundary point k = (1, 0, 0). At their nearest, the two edges' k-points lie 0.27 Å⁻¹ apart. The least direct gap lies at a point near k = (0.5, 0, 0). Here k is in the reciprocal axes of the conventional cell.", "In VASP's r²SCAN, the gap with spin–orbit coupling is 0.93 eV, against 1.07 eV without it. Its band edges weren't searched for again with spin–orbit coupling, so its gap with that may be too wide."]}, "run_times": {"relaxation_and_ground_state": ["The learned potential PET-OMat, first guess at the structure, which DFT may not use (17 atoms): 13 s on 4 vCPUs (AMD EPYC).", "Our DFT code, r²SCAN+rVV10 single point, 2 runs (17 atoms): 11 s (20 k-points, spin-polarised) and 17 s (96 k-points) on 16 vCPUs (AMD EPYC).", "Our DFT code, r²SCAN+rVV10 relaxation (17 atoms, 20 k-points, 6 steps): 16 s on 16 vCPUs (AMD EPYC).", "Our DFT code, r²SCAN+rVV10 single point with band energies, 2 runs (17 atoms, 20 k-points): 13 s (bands at 21 k-points) and 18 s (bands at 63 k-points) on 16 vCPUs (AMD EPYC)."]}}